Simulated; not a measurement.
{"property": "binding energies and charge levels of a defect pair", "host": "zinc-blende GaP", "formula": "GaP", "space_group": "F-43m", "defect": "Si on a site of Ga next to a vacancy of Ga", "symbol": "Si_Ga–v_Ga", "method": "The defects' values and the gaps are calculated by DFT, and not measured. The main ones are the hybrid HSE06's, with r²SCAN's beside them where those were obtained. The program is the DFT code (and for some runs version 0.2.0), a plane-wave PAW code, at 420 eV, with one mean-value k-point in each supercell. In every functional the cell is held at r²SCAN's lattice, and the host's sites and the distances between them are r²SCAN's. At each charge r²SCAN relaxed many starts in the small cell (sites, bonds made or broken, spins and random moves), and the best of those in the main cell. HSE06 then relaxed the best few at the charges that might be stable, with further starts where a carrier might settle on one atom. In the main cell the lowest states' energies add r²SCAN's change from that k-point to a 2×2×2 mesh. Charged cells have Kumagai and Oba's correction (Phys. Rev. B 89, 195205), by our own code, with the static permittivity. Band edges are the perfect crystal's in the same functional, a hybrid's from a coarse mesh plus r²SCAN's change to a fine one, and they aren't shifted to the measured gap. As a check of the size, r²SCAN's lowest structures were relaxed again in the large cell. There is no spin–orbit coupling, dispersion term or vibrational energy. Each run's spin is collinear and fixed. Open shells with no net spin were tried only on dangling bonds in a covalent crystal, or where some moments had turned over by themselves. Holes on separate anions were mostly tried only with parallel spins, so their net spin is undecided.", "known_error": "Against 60 measured levels of pairs, most of them in Si and none a deep one in an oxide, this method's HSE06 missed by 0.09 eV on average and by at most 0.42, so close levels or spins may be in the wrong order, and 14 of the 60 came out metastable or at or beyond a band's edge. Against 18 measured binding energies HSE06 missed by 0.21 eV on average and by at most 0.74, nearly always binding too strongly. Other functionals' values weren't checked against measurements. Levels in wide-gap oxides and nitrides are probably less sure, since they move with the share of exact exchange. The large cell moved about 95% of r²SCAN's levels and bindings by 0.09 eV or less, though it tends to move a layered host's further. Searching 61 defects again, with three times the random moves, found a lower state in HSE06 for 5 of them, by 0.2 to 0.5 eV, and at 7 of 183 stable charges.", "definitions": "The two parts are nearest neighbours of their kinds of site, and an interstitial lies beside its partner or on an atom beside it. A binding energy is the separate parts' energy less the pair's, so it's positive where they attract. At a fixed charge the parts share it in the cheapest way that their counted states allow, which may leave a hole (h⁺) or an electron (e⁻) to the crystal. At a given Fermi level each has its own stable charge, and electrons come and go at that level. A neutral defect is the lowest of its neutral state and its charged ones with their carriers given to the crystal, at the band's edge or self-trapped. Each charge has the lowest sites, shape and spin that were found for it, so a level may join states on unlike sites. Levels are thermodynamic. Stable charges, structures and unlabelled values are HSE06's. A level at or just beyond an edge is of a localised state, and may lie inside the real gap, above all where HSE06's is too narrow. Another functional's values are for the same charges, from its own valence band, and may lie outside its own gap. They're left out where no such state was obtained in it, or its lowest isn't counted. A state isn't counted if a carrier has over 30% of its weight spread on the far half of the atoms, so shallow, hydrogen-like levels are missing, and such a donor or acceptor shows as charged across the gap. Nor is one in which the host breaks down at an extreme charge, by joining its anions with more holes than the parts bring or by further atoms leaving their sites, though most that have a milder charge's shape do count, as do most pairs with v_O at +2. Such states weren't searched in full. A state's energy is its cell's less the perfect cell's, with its electrons exchanged at the valence band's top and no reservoir for its atoms. Its nearest atoms are in Å from its middle. An atom's moment is the spin in its share of the cell, which can be a neighbour's dangling bond's. A small v is a vacancy.", "notes_with_values_in_HSE06_unless_they_name_another_method": ["Some of these results are doubtful; see the notes after them."], "band_gap_eV": {"HSE06": 2.24, "r2SCAN": 1.84}, "binding_energies": {"at_fixed_charge": [{"reaction": "Si_Ga(+1) + v_Ga(0) → Si_Ga–v_Ga(+1)", "binding_eV": {"HSE06": 0.14, "r2SCAN": 0.15, "r2SCAN_in_the_large_cell": 0.16}}, {"reaction": "Si_Ga(+1) + v_Ga(-1) → Si_Ga–v_Ga(0)", "binding_eV": {"HSE06": 0.63, "r2SCAN": 0.6, "r2SCAN_in_the_large_cell": 0.6}}, {"reaction": "Si_Ga(+1) + v_Ga(-2) → Si_Ga–v_Ga(-1)", "binding_eV": {"HSE06": 0.84, "r2SCAN": 0.83, "r2SCAN_in_the_large_cell": 0.81}}, {"reaction": "Si_Ga(+1) + v_Ga(-3) → Si_Ga–v_Ga(-2)", "binding_eV": {"HSE06": 1.09, "r2SCAN": 1.07, "r2SCAN_in_the_large_cell": 1.05}}], "by_fermi_level_in_HSE06": [{"fermi_level": "the valence band's top", "reaction": "Si_Ga(+1) + v_Ga(0) → Si_Ga–v_Ga(+1)", "doubt": "Undecided, since in HSE06 it would move by -1.2 eV with the rearranged states that aren't counted.", "binding_eV": {"HSE06": 0.14}}, {"fermi_level": "mid-gap", "reaction": "Si_Ga(+1) + v_Ga(-3) → Si_Ga–v_Ga(-2)", "binding_eV": {"HSE06": 1.09}}, {"fermi_level": "the conduction band's bottom", "reaction": "Si_Ga(+1) + v_Ga(-3) → Si_Ga–v_Ga(-2)", "binding_eV": {"HSE06": 1.09}}], "between_neutral_defects_in_HSE06": {"binding_eV": {"HSE06": 2.28}, "with_their_carriers_in_the_crystal": ["Si_Ga(+1)"]}, "further_apart_in_r2SCAN": {"charge": -2, "about": "Some pairings beyond nearest neighbours, on the nearest pair's kinds of site, each relaxed once at its spin, with no search. A negative energy means that it's bound more strongly.", "pairings": [{"sites_apart_Å": 5.45, "energy_above_the_nearest_pair_eV": {"r2SCAN": 0.31}}]}}, "stable_charges_in_HSE06": [1, 0, -1, -2], "charge_transition_levels": [{"transition": "(+1/0)", "above_valence_band_eV": {"HSE06": 0.1, "r2SCAN": -0.09, "r2SCAN_in_the_large_cell": -0.09}, "below_conduction_band_in_HSE06_eV": 2.14}, {"transition": "(0/-1)", "above_valence_band_eV": {"HSE06": 0.56, "r2SCAN": 0.38, "r2SCAN_in_the_large_cell": 0.41}, "below_conduction_band_in_HSE06_eV": 1.67}, {"transition": "(-1/-2)", "above_valence_band_eV": {"HSE06": 0.85, "r2SCAN": 0.65, "r2SCAN_in_the_large_cell": 0.67}, "below_conduction_band_in_HSE06_eV": 1.39}], "parts_alone": {"Si_Ga": {"stable_charges_in_HSE06": [1], "charge_transition_levels": []}, "v_Ga": {"stable_charges_in_HSE06": [0, -1, -2, -3], "charge_transition_levels": [{"transition": "(0/-1)", "above_valence_band_eV": {"HSE06": 0.58, "r2SCAN": 0.36, "r2SCAN_in_the_large_cell": 0.35}, "below_conduction_band_in_HSE06_eV": 1.65}, {"transition": "(-1/-2)", "above_valence_band_eV": {"HSE06": 0.78, "r2SCAN": 0.61, "r2SCAN_in_the_large_cell": 0.62}, "below_conduction_band_in_HSE06_eV": 1.46}, {"transition": "(-2/-3)", "above_valence_band_eV": {"HSE06": 1.1, "r2SCAN": 0.89, "r2SCAN_in_the_large_cell": 0.9}, "below_conduction_band_in_HSE06_eV": 1.13}]}}, "states": [{"method": "HSE06, with r²SCAN's change to the finer mesh in its energy", "charge": 4, "stable_for_fermi_levels_eV": null, "net_spin_μB": 0, "structure": "One Si lies on a 4-fold site of Ga, with 4 P at 2.23 to 2.25 Å. A 4-fold site of Ga is empty, 3.86 Å from the Si. Of the host's other atoms, these have drawn together: P–P from 3.85 to 2.25 Å. Of the host's other atoms, these have drawn apart: Ga–P from 2.36 to 3.64 Å.", "energy_eV": {"HSE06": 6937.372}, "of_which_Kumagai_Oba_correction_eV": 0.974}, {"method": "HSE06, with r²SCAN's change to the finer mesh in its energy", "charge": 2, "stable_for_fermi_levels_eV": null, "net_spin_μB": 0, "structure": "One Si lies on a 4-fold site of Ga, with 4 P at 2.23 to 2.30 Å. A 4-fold site of Ga is empty, 3.84 Å from the Si.", "energy_eV": {"HSE06": 6935.953}, "of_which_Kumagai_Oba_correction_eV": 0.127}, {"method": "HSE06, with r²SCAN's change to the finer mesh in its energy", "charge": 1, "stable_for_fermi_levels_eV": [0.0, 0.1], "net_spin_μB": 3, "structure": "One Si lies on a 4-fold site of Ga, with 4 P at 2.26 to 2.29 Å. A 4-fold site of Ga is empty, 3.81 Å from the Si. Its largest moments, in μB, are 0.67 on P, 0.61 on P, 0.61 on P and 0.25 on P.", "energy_eV": {"HSE06": 6935.342}, "of_which_Kumagai_Oba_correction_eV": 0.02, "nearest_atoms": ["Si -1.35 1.35 -0.01", "P 0.03 -0.03 -1.16", "P -0.07 2.70 1.32", "P -2.70 0.07 1.32", "P -2.69 2.69 -1.30", "P -0.02 -2.70 1.36", "P 2.71 0.02 1.36", "P 2.76 -2.76 -1.40"], "next_state_found": {"method": "HSE06, with r²SCAN's change to the finer mesh in its energy", "higher_by_eV": {"HSE06": 0.01}, "net_spin_μB": 1, "structure": "One Si lies on a 4-fold site of Ga, with 4 P at 2.24 to 2.29 Å. A 4-fold site of Ga is empty, 3.82 Å from the Si. Its largest moments, in μB, are 0.64 on P, -0.64 on P and 0.63 on P. With opposed moments it may be a broken-symmetry stand-in, in which case the true spin state and the gaps to other spins may differ."}}, {"method": "HSE06, with r²SCAN's change to the finer mesh in its energy", "charge": 0, "stable_for_fermi_levels_eV": [0.1, 0.56], "net_spin_μB": 2, "structure": "One Si lies on a 4-fold site of Ga, with 4 P at 2.23 to 2.30 Å. A 4-fold site of Ga is empty, 3.84 Å from the Si. Its largest moments, in μB, are 0.60 on P, 0.60 on P and 0.15 on P.", "energy_eV": {"HSE06": 6935.442}, "of_which_Kumagai_Oba_correction_eV": 0, "nearest_atoms": ["Si 1.36 -1.36 -0.04", "P -2.60 2.60 -1.13", "P -0.02 0.02 -1.11", "P 2.71 -2.71 -1.28", "P 2.68 -0.07 1.33", "P 0.07 -2.68 1.33", "P -2.74 0.03 1.37", "P -0.03 2.74 1.38"], "next_state_found": {"method": "HSE06, with r²SCAN's change to the finer mesh in its energy", "higher_by_eV": {"HSE06": 0.02}, "net_spin_μB": 0, "structure": "One Si lies on a 4-fold site of Ga, with 4 P at 2.23 to 2.30 Å. A 4-fold site of Ga is empty, 3.83 Å from the Si. Its largest moments, in μB, are 0.65 on P, -0.30 on P and -0.30 on P."}}, {"method": "HSE06, with r²SCAN's change to the finer mesh in its energy", "charge": -1, "stable_for_fermi_levels_eV": [0.56, 0.85], "net_spin_μB": 1, "structure": "One Si lies on a 4-fold site of Ga, with 4 P at 2.22 to 2.30 Å. A 4-fold site of Ga is empty, 3.83 Å from the Si. Its largest moments, in μB, are 0.61 on P.", "energy_eV": {"HSE06": 6936.006}, "of_which_Kumagai_Oba_correction_eV": 0.176, "nearest_atoms": ["Si 1.35 -0.04 -1.35", "P -2.57 1.28 0.15", "P -2.55 -1.17 2.63", "P 0.00 -1.13 0.03", "P 2.71 -1.28 -2.71", "P 0.06 1.34 -2.66", "P 2.68 1.33 -0.07", "P -0.01 1.38 2.73"]}, {"method": "HSE06, with r²SCAN's change to the finer mesh in its energy", "charge": -2, "stable_for_fermi_levels_eV": [0.85, 2.24], "net_spin_μB": 0, "structure": "One Si lies on a 4-fold site of Ga, with 4 P at 2.22 to 2.30 Å. A 4-fold site of Ga is empty, 3.81 Å from the Si.", "energy_eV": {"HSE06": 6936.855}, "of_which_Kumagai_Oba_correction_eV": 0.549, "nearest_atoms": ["Si -1.35 -0.04 1.35", "P 0.14 1.25 -2.58", "P 2.58 1.26 -0.13", "P 2.57 -1.20 -2.58", "P 0.01 -1.14 -0.02", "P -2.71 -1.28 2.71", "P -2.67 1.34 0.06", "P -0.06 1.34 2.67"]}], "search": {"charges_tried": [-4, -3, -2, -1, 0, 1, 2, 3, 4], "r2SCAN_relaxations_in_the_small_cell": 459, "r2SCAN_relaxations_in_the_main_cell": 67, "HSE06_relaxations": 10}, "host_crystal": {"lattice": "relaxed in r²SCAN", "primitive_cell_Å": ["2.7255 -2.7255 0.0000", "-2.7255 0.0000 -2.7255", "2.7255 2.7255 0.0000"], "atoms_Å": ["Ga 0.0000 0.0000 0.0000", "P 1.3628 -1.3628 -1.3627"], "static_permittivity_in_r2SCAN_xx_yy_zz": [11.4, 11.4, 11.4], "supercells": {"small": {"atoms": 64, "nearest_image_Å": 10.9}, "main": {"atoms": 216, "nearest_image_Å": 16.4, "matrix": [[-3, -6, -3], [-3, 0, 3], [-3, 0, -3]], "k_point": [0.23, -0.23, -0.25]}, "large": {"atoms": 512, "nearest_image_Å": 21.8}}}, "notes_on_the_results": {"notes_with_values_in_HSE06_unless_they_name_another_method": ["Si_Ga–v_Ga(+1) has another spin within 0.1 eV, so its spin is undecided.", "Si_Ga–v_Ga(0) has another spin within 0.1 eV, so its spin is undecided.", "In r²SCAN, at some Fermi levels, the atoms of Si_Ga–v_Ga are lower as another defect of charge +2, which isn't counted. There: One P lies on a 4-fold site of Ga, with 3 P at 2.25 to 2.26 Å. One Si lies 0.30 Å from a 4-fold site of Ga, with 3 P at 2.31 to 2.35 Å. A 4-fold site of P is empty, 2.33 Å from the P and 2.10 Å from the Si. Those two atoms are 3.71 Å apart.", "v_Ga(0) has another spin within 0.1 eV, so its spin is undecided.", "In r²SCAN, at some Fermi levels, the atoms of v_Ga are lower as another defect of charge +3, which isn't counted. There: One P lies on a 4-fold site of Ga, with 3 P at 2.26 Å. A 4-fold site of P is empty, 2.29 Å from the P.", "v_Ga(+2) has a state in which atoms of the host have joined or left their sites to take the further holes, which isn't counted. It would lie under the less positive charges for a Fermi level below 0.35 eV.", "v_Ga(+3) has a state in which atoms of the host have joined or left their sites to take the further holes, which isn't counted. It would lie under the less positive charges for a Fermi level below 0.40 eV."]}, "run_times": ["search of many r²SCAN relaxations, four at a time, in the small cell, 14 runs (63 to 64 atoms): 715 to 2,702 s each on 16 vCPUs (AMD EPYC, Intel Xeon).", "r²SCAN relaxation, in the main cell, 69 runs: 4 to 20 s each on one H100.", "HSE06 band edges, in the primitive cell (2 atoms): 6 s on 32 vCPUs (AMD EPYC).", "r²SCAN band edges, in the primitive cell, 2 runs (2 atoms): 5 to 24 s each on 32 vCPUs (AMD EPYC).", "HSE06 relaxation, in the main cell, 11 runs: 10 to 1,860 s each on one H100.", "r²SCAN single point, in the main cell on 2×2×2 k-points, 23 runs: 7 to 13 s each on one H100.", "r²SCAN single point, in the main cell, 9 runs: 4 to 7 s each on one H100.", "r²SCAN relaxation, in the large cell, 5 runs: 11 to 27 s each on one H100."]}